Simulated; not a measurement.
{"material": "I4/mcm Zr₂Ni(101) on I4/mmm WSi₂(101)", "family": "joints between two conductors", "design": {"substrate": "WSi2", "film": "Zr2Ni", "fit": 1}, "method": "One abrupt interface between two stoichiometric slabs in vacuum, at 0 K, with the film strained to the substrate. Indices are on the axes of each space group's standard setting. Each crystal was relaxed beforehand in r²SCAN+rVV10 in VASP. The learned potential PET-MAD ranked its faces and endings, and with D3 chose the arrangement, and but for magnetic metals and some other magnets set the film's thinning and inner displacements and each slab's far face, which DFT holds as they are. r²SCAN+rVV10 in our DFT code (PAW, 480 eV, dipole correction) relaxed up to 6 Å on each side of the interface, and the same atoms of each slab alone, for up to three pairs of endings. The values are those of the pair with the highest work of separation less the cost of its two cuts, which is the potential's less what the bare slabs gain in DFT.", "check_against_measurements": {"summary": "The works were compared with published values for 30 pairs. The 6 pairs of solid elements, whose values rest on estimated surface energies, were 0.27 J/m² off (root mean square), but the 24 of a metal on a carbide, nitride or boride, mostly measured as liquid drops and then raised by 28% (the median by which the solid metals' calculated surface energies exceed their liquids' measured surface tensions), were 1.3 J/m² too high on average, and their differences hardly beat predicting none (1.15 against 1.26 J/m²). The work functions of 41 faces, nearly all of elements, were 0.31 eV off, and 0.11 eV too low on average. Works between other compounds, and the distance, are unchecked. About a fifth of the library was added after this comparison: most of its magnets, ordered alloys and semimetals, every crystal of over 24 atoms, and those with Pr, Nd or a noble gas.", "properties": {"work of separation": {"bar": "missed, with an error in a change of 1.18 J/m², against a bar of 0.45 and 1.44 for predicting no change", "least_change_taken_as_resolved": "1.45 J/m²"}, "contact potential": {"bar": "missed, with an error in a change of 0.41 eV, against a bar of 0.30 and 0.82 for predicting no change", "least_change_taken_as_resolved": "0.45 eV"}}}, "warnings": ["Nothing tests how far the two crystals would react in time, or whether this interface could be grown. Other faces, endings or oxygen contents can give very different values."], "caution": "Some of these results are doubtful; see the notes after them.", "substrate": {"formula": "WSi2", "space_group": "I4/mmm", "lattice_lengths_A": [3.204, 3.204, 7.795], "face": "(101)", "cells_in_the_ending": 1, "outer_planes_before_relaxing": "Si, W at 1.0 Å, Si at 2.0 Å, Si at 3.0 Å", "on_the_relaxed_bare_face": "each element's outermost atom lies at a depth of 0.0 Å for Si and 1.0 Å for W", "bare_work_function_eV": 5.18}, "film": {"formula": "Zr2Ni", "space_group": "I4/mcm", "lattice_lengths_A": [6.451, 6.451, 5.235], "face": "(101)", "cells_in_the_ending": 1, "outer_planes_before_relaxing": "Zr, Ni at 0.3 Å, Zr at 0.7 Å, Zr at 2.0 Å", "on_the_relaxed_bare_face": "each element's outermost atom lies at a depth of 0.0 Å for Zr and 0.4 Å for Ni", "note": "The lattice lengths are the unstrained crystal's, and the bare levels the strained film's.", "bare_work_function_eV": 3.61}, "fit": "2 cells of Zr₂Ni(101) on 4 of WSi₂(101), with [010] along [010], in 54.0 Å² and 84 atoms; the film is strained by +1.4% and −0.7% in the plane and −0.3% along its normal", "values": {"work_of_separation_J_per_m2": 4.2, "shortest_distance_across_A": 2.27, "contact_potential_eV": -1.57}, "standard_errors": {}, "definitions": {"work_of_separation_J_per_m2": "The energy to part the interface into two relaxed slabs, with the film still strained.", "shortest_distance_across_A": "The shortest distance between an atom of the substrate and one of the film.", "contact_potential_eV": "The film's work function less the substrate's, on the bare faces that join."}, "search": ["the learned potential PET-MAD, with D3's dispersion, relaxed 32 placings, and has a work of separation of 4.68 J/m² for this one", "WSi₂ ends, before relaxing and in one cell of its face, in Si, W at 1.0 Å, Si at 2.0 Å, Si at 3.0 Å", "Zr₂Ni ends, before relaxing and in one cell of its face, in Zr, Ni at 0.3 Å, Zr at 0.7 Å, Zr at 2.0 Å"], "other_endings": [], "bonding": "shortest distance across 2.27 Å (Ni–Si, the film's atom first); contacts within 1.17 times their covalent radii and 0.7 Å of both atoms' shortest: Ni–Si 7.4 per nm² at 2.27–2.42 Å, Zr–Si 24.1 per nm² at 2.53–2.96 Å, Zr–W 11.1 per nm² at 2.74–3.30 Å", "structure": {"cell_A": [[-6.407, 0.0, 0.0], [0.0, -8.428, 0.0], [0.0, 0.0, 35.84]], "symbols": "Si W Si Si W Si Si W Si Si W Si Si W Si Si W Si Si W Si Si W Si Si W Si Si W Si Si W Si Si W Si Si W Si Si W Si Si W Si Si W Si Zr Ni Zr Zr Ni Zr Zr Ni Zr Zr Ni Zr Zr Ni Zr Zr Ni Zr Zr Ni Zr Zr Ni Zr Zr Ni Zr Zr Ni Zr Zr Ni Zr Zr Ni Zr", "substrate_atoms": 48, "positions_from_the_learned_potential_A": [[-3.2, -1.16, 6.51], [-3.2, -3.6, 7.46], [-1.6, -1.81, 8.35], [-3.2, -0.0, 9.34], [-3.2, -2.42, 10.37], [-1.6, -0.62, 11.33], [-1.6, -3.02, 12.33], [-3.21, -1.23, 13.28], [-3.19, -3.66, 14.34], [-1.7, -1.85, 15.29], [-4.78, -4.27, 16.21], [-4.75, -3.14, 18.41], [-1.6, -5.37, 6.51], [-1.6, -7.81, 7.46], [-6.4, -6.03, 8.35], [-1.6, -4.22, 9.34], [-1.6, -6.63, 10.37], [-6.41, -4.84, 11.33], [-6.41, -7.23, 12.32], [-1.6, -5.43, 13.3], [-1.59, -7.85, 14.27], [-0.04, -6.03, 15.36], [-3.23, -8.42, 16.1], [-1.65, -7.29, 17.78], [-6.4, -1.16, 6.51], [-6.4, -3.6, 7.46], [-4.8, -1.81, 8.35], [-6.41, -0.0, 9.34], [-6.41, -2.42, 10.37], [-4.8, -0.62, 11.33], [-4.81, -3.03, 12.33], [-0.01, -1.23, 13.3], [-0.01, -3.64, 14.33], [-4.75, -1.82, 15.31], [-1.57, -4.23, 16.28], [-0.03, -2.43, 17.02], [-4.8, -5.37, 6.51], [-4.8, -7.81, 7.46], [-3.2, -6.03, 8.35], [-4.8, -4.22, 9.34], [-4.81, -6.63, 10.37], [-3.2, -4.84, 11.33], [-3.2, -7.23, 12.32], [-4.81, -5.43, 13.3], [-4.84, -7.84, 14.25], [-3.12, -6.03, 15.29], [-0.03, -0.02, 16.18], [-4.64, -6.76, 17.07], [-1.58, -0.63, 29.33], [-0.52, -3.11, 29.02], [-1.66, -5.63, 28.72], [-5.97, -7.25, 27.45], [-0.61, -1.32, 27.11], [-5.97, -3.91, 26.76], [-1.65, -5.61, 25.43], [-0.6, -8.15, 25.05], [-4.86, -6.49, 24.71], [-6.01, -3.98, 23.47], [-0.61, -6.52, 23.01], [-5.93, -0.58, 22.67], [-4.85, -6.52, 21.26], [-0.71, -4.85, 21.02], [-1.6, -7.42, 20.61], [-5.75, -0.53, 18.98], [-0.64, -3.18, 19.11], [-6.21, -5.53, 18.65], [-4.78, -4.84, 29.33], [-3.72, -7.32, 29.02], [-4.86, -1.42, 28.72], [-2.76, -3.03, 27.45], [-3.81, -5.53, 27.11], [-2.77, -8.13, 26.76], [-4.85, -1.4, 25.43], [-3.81, -3.94, 25.05], [-1.66, -2.27, 24.71], [-2.76, -8.16, 23.36], [-3.78, -2.29, 23.08], [-2.76, -4.88, 22.67], [-1.68, -2.26, 21.3], [-3.77, -0.68, 20.94], [-4.89, -3.19, 20.94], [-2.88, -4.94, 18.93], [-3.63, -7.57, 18.94], [-2.52, -1.68, 18.16]], "relaxed_positions_A": [[-3.2, -1.16, 6.51], [-3.2, -3.6, 7.46], [-1.6, -1.81, 8.35], [-3.2, -0.0, 9.34], [-3.2, -2.42, 10.37], [-1.6, -0.62, 11.33], [-1.6, -3.03, 12.33], [-3.2, -1.23, 13.28], [-3.18, -3.65, 14.36], [-1.69, -1.86, 15.32], [-4.77, -4.26, 16.24], [-4.71, -3.13, 18.45], [-1.6, -5.37, 6.51], [-1.6, -7.81, 7.46], [-6.4, -6.03, 8.35], [-1.6, -4.22, 9.34], [-1.6, -6.63, 10.37], [-6.41, -4.84, 11.33], [-6.41, -7.23, 12.33], [-1.59, -5.43, 13.29], [-1.59, -7.84, 14.3], [-0.03, -6.03, 15.37], [-3.24, -8.44, 16.13], [-1.64, -7.28, 17.79], [-6.4, -1.16, 6.51], [-6.4, -3.6, 7.46], [-4.8, -1.81, 8.35], [-6.41, -0.0, 9.34], [-6.41, -2.42, 10.37], [-4.8, -0.62, 11.33], [-4.8, -3.02, 12.35], [-0.01, -1.23, 13.31], [-0.01, -3.64, 14.34], [-4.75, -1.83, 15.34], [-1.56, -4.24, 16.31], [-0.02, -2.44, 17.06], [-4.8, -5.37, 6.51], [-4.8, -7.81, 7.46], [-3.2, -6.03, 8.35], [-4.8, -4.22, 9.34], [-4.81, -6.63, 10.37], [-3.2, -4.84, 11.33], [-3.2, -7.23, 12.33], [-4.81, -5.43, 13.32], [-4.84, -7.84, 14.26], [-3.14, -6.03, 15.3], [-0.03, -0.04, 16.22], [-4.62, -6.75, 17.12], [-1.59, -0.64, 29.37], [-0.53, -3.12, 29.06], [-1.67, -5.64, 28.76], [-5.98, -7.26, 27.49], [-0.62, -1.33, 27.15], [-5.98, -3.93, 26.8], [-1.66, -5.62, 25.47], [-0.62, -8.16, 25.09], [-4.87, -6.5, 24.74], [-6.03, -4.01, 23.5], [-0.62, -6.55, 23.04], [-5.92, -0.6, 22.71], [-4.88, -6.52, 21.3], [-0.73, -4.88, 21.07], [-1.6, -7.44, 20.67], [-5.72, -0.49, 19.02], [-0.63, -3.18, 19.16], [-6.23, -5.48, 18.65], [-4.79, -4.85, 29.37], [-3.74, -7.33, 29.06], [-4.87, -1.43, 28.76], [-2.77, -3.04, 27.49], [-3.82, -5.54, 27.15], [-2.78, -8.14, 26.8], [-4.87, -1.41, 25.47], [-3.82, -3.95, 25.09], [-1.67, -2.28, 24.74], [-2.77, -8.19, 23.41], [-3.79, -2.31, 23.11], [-2.79, -4.92, 22.7], [-1.69, -2.29, 21.34], [-3.76, -0.7, 20.99], [-4.88, -3.21, 20.97], [-2.89, -4.96, 19.02], [-3.59, -7.59, 18.96], [-2.47, -1.67, 18.16]], "largest_force_eV_per_A": 0.024}, "notes_on_the_results": {"warnings": ["The joined cell has rearranged, moving an atom of Si in WSi₂ by 2.1 Å, and another search could end elsewhere."]}, "run_times": ["structure search with the learned potential PET-MAD and D3 (84 atoms): 124 s on 16 vCPUs (Intel Xeon).", "r²SCAN+rVV10 relaxation of a slab in our DFT code, 3 runs (36 to 84 atoms): 67 to 164 s each on 16 vCPUs (AMD EPYC, Intel Xeon).", "r²SCAN+rVV10 single point of a slab in our DFT code, 3 runs (36 to 84 atoms): 28 to 124 s each on 16 vCPUs (AMD EPYC)."]}